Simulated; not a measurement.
{"formula": "Sr2BiScO6", "space_group": "P2_1/c", "property": "point defect", "of": {"defect": "Li on Sr's site"}, "method": {"name": "r²SCAN supercell at one k-point, searched from several starting structures in PBEsol, corrected for its size, and set against HSE06's band edges", "program": "VASP 6.6.1, with our DFT code for the band edges and the permittivity, and pydefect 0.10.1 for the correction", "known_error": "Twenty-four acceptors' levels were 0.26 eV from measured ones on average, and mostly too deep; formation energies were 0.5 eV off for Schottky and Frenkel pairs, nearly all in halides, and a like calculation of neutral oxygen vacancies was 0.8 eV off."}, "notes": ["Charges from +3 to −1 were calculated, in a supercell of 80 atoms whose images lie 11.6 Å apart. There, at one mean-value k-point, away from Γ, VASP relaxed twelve defect structures with PBEsol, and then, with r²SCAN, the best at each charge that the defect held. A relaxation stops, often at its first step in the second functional, once it is predicted to gain under 4 meV more in the first or 8 meV in the second, and that gain is counted. One that runs out of steps may have up to 50 meV left. The size correction (after Kumagai and Oba) uses a static permittivity of 19 to 22 by axis.", "The remaining notes are on the crystal's structure and ground state.", "The gap in r²SCAN is typically 20 to 30% too narrow, by our tests."], "caution": "Some of these results are doubtful; see the notes after them.", "structure": {"cell": {"a": 5.784, "b": 5.827, "c": 10.031, "beta": 125.2}, "sites": [["Sr", "4e", 0.2572, 0.0334, 0.7501], ["Bi", "2a", 0, 0, 0], ["Sc", "2d", 0.5, 0, 0.5], ["O", "4e", 0.1758, 0.0187, 0.2499], ["O", "4e", 0.2512, 0.7135, 0.0391], ["O", "4e", 0.3257, 0.2134, 0.0391]], "relaxed_in": "r²SCAN", "starting_structure": "a calculated one from the Alexandria database"}, "values": {"host_band_gap_eV": 3.71, "stable_charges": [2, 1, -1], "further_charges_may_be_stable": true, "transition_levels": [{"charges": "+2/+1", "above_valence_band_eV": 0.79, "below_conduction_band_eV": 2.91}, {"charges": "+1/-1", "above_valence_band_eV": 0.86, "below_conduction_band_eV": 2.85}], "formation_energy_with_fermi_level_at_valence_band_top_eV": {"+2": 1.16, "+1": 1.96, "-1": 3.67}, "formation_energy_with_fermi_level_in_mid_gap_eV": 1.82, "growth_for_these_energies": {"favours_the_defect": "most", "chemical_potentials_from_elements_at_0_K_eV": {"Li": -2.5, "Sr": -5.04}, "in_equilibrium_with": ["O₂ gas at 1000 K and 1 bar", "solid Sr₂Bi₂O₅ from the Materials Project", "solid LiScO₂ from the Materials Project"]}, "unpaired_electrons": {"+2": 1, "+1": 0, "-1": 0}}, "ground_state": {"method": "r²SCAN", "program": "our DFT code", "energy_above_hull_meV_per_atom": 0, "magnetic_order": "none"}, "notes_on_the_results": {"notes": ["Aligned by the mean electrostatic potential, HSE06's valence-band top lies 0.75 eV below r²SCAN's, and its conduction-band bottom 0.35 eV above r²SCAN's, whose gap is 2.60 eV with the supercell's settings. These values leave out spin–orbit coupling, which widens the ground state's gap by 0.04 eV. Unless it is said below, a deep level stays put while those edges move, so its depth changes by that edge's shift.", "The level (+1/−1) takes more than one electron at once, but there the charge 0 lies 0.02 eV higher with its hole self-trapped (and its self-interaction taken out), so near that a negative U isn't shown.", "At a charge of −1, it has 4 O at 2.11 to 2.24 Å, where Sr had 8 O at 2.52 to 2.89 Å, and lies 1.0 Å off the site. At a charge of +1, it has 4 O at 2.00 to 2.89 Å, where Sr had 8 O at 2.52 to 2.89 Å, and lies 0.7 Å off the site, and one O atom has moved 1.4 Å off its site. At a charge of +2, with one unpaired electron and 72% of the atoms' spin on two O, it has 3 O at 1.98 to 2.22 Å, where Sr had 8 O at 2.52 to 2.89 Å, and lies 0.9 Å off the site, and one O atom has moved 1.5 Å off its site.", "The following capture's numbers are only for information, and aren't settled, since one of its two states is never stable. At a charge of 0 the defect can capture an electron from the conduction-band bottom, which frees 2.87 eV. The atoms then move, by 2.7 amu^½ Å in mass-weighted distance, and give 0.96 eV to phonons, so the emission peaks at 1.91 eV. Of that relaxation, 0.31 eV is the correction for the cell's size, mostly for the ions' polarisation beyond it. The motion and its forces are only those within the cell. By the forces that set off that motion, the phonons' mean energy is 50 meV, and so the Huang–Rhys factor is 19. That makes the band 0.52 eV wide at half its height in the cold, and 0.60 eV at 300 K. The two states' parabolas cross 0.95 eV up, which is the classical barrier to capture without light. Any error in HSE06's gap passes into these energies. This capture is at the level (0/−1), 0.84 eV above the valence-band top and 2.87 eV below the conduction-band bottom. That isn't among the levels above, since the state at a charge of 0 misses being stable by 0.02 eV where it comes nearest. In that state the hole traps itself. 74% of its orbital is on one O, with 6% on another O nearby. The first O's bond to Sc, of 2.05 Å, lengthens by 0.14 Å, its bond to Bi, of 2.08 Å, lengthens by 0.09 Å, and its 2 bonds to Sr, of 2.50 to 3.04 Å, lengthen by between 0.09 and 0.24 Å.", "With the Fermi level at the valence-band top, the formation energy is 2.84 eV at a charge of 0. By these runs that charge is never stable.", "O₂ is taken as no richer than at 1000 K and 1 bar, and all else is at 0 K. With the Fermi level less than 0.03 eV below the conduction-band bottom its energy is below zero, so it would form until it had pushed the Fermi level back.", "Places off the site weren't searched at a charge of −1, and so small an ion may lie lower at one. This Li has no valence electron left to give once the defect's charge is −1, so at +1 the further holes are on the host's atoms, some of which may have formed a new bond. Only the nearest neighbours are listed, so longer bonds may be left out. In such a compound of Bi, HSE06's gap may be too wide as well as too narrow, and the levels' depths err with it. The edges' error also passes into the formation energies of charged states, and of those with a shallow or localised carrier."]}, "run_times": {"this_property": ["Our DFT code, r²SCAN single point (20 atoms, 36 k-points): 10 s on 4 vCPUs (Intel Xeon).", "Our DFT code, HSE06 single point with band energies (20 atoms, 36 k-points, bands at 5 k-points): 91 s on 16 vCPUs (Intel Xeon).", "Our DFT code, r²SCAN single point with band energies (20 atoms, 64 k-points, bands at 4 k-points): 52 s on 4 vCPUs (Intel Xeon).", "Our DFT code, r²SCAN DFPT Γ-point phonons, permittivity and Born charges with their ground state (20 atoms, 60 k-points, 144-point k-mesh for the field's response in a reduced basis): 12 min on 16 vCPUs (Intel Xeon).", "pydefect, finite-size charge corrections, 22 runs: 2 to 4 s each on 4 vCPUs (AMD EPYC), summing to 50 s.", "Its runs, timed or not, include those on the perfect crystal, and any on an element, but not those behind its hull of competing phases."]}}